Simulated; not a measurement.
{"formula": "MoCrAl", "space_group": "I4mm", "property": "plasma frequency and Fermi velocity", "method": {"name": "r²SCAN", "program": "The DFT code and BoltzTraP2 26.3.1", "known_error": "In our tests on 28 metals, its plasma frequencies missed the measured ones by 13% in the median and were mostly too high, most of all in the magnets Fe and FeSn, at 1.7 and 2.6 times the measured."}, "notes": ["BoltzTraP2 interpolated the bands from 216 irreducible k-points. The sums over the Fermi surface are at 300 K, without spin–orbit coupling. The plasma frequency is Drude's, unscreened. All electrons are taken to have one mean free path λ, which isn't calculated. Correlations that make electrons heavier are left out.", "These are the figures of the magnetic order that is given, and can change much with that order.", "The remaining notes are on the crystal's structure and ground state.", "r²SCAN puts the magnetic metals Cr, Fe and Co too low in energy beside many of their compounds, so one that has been made can seem unstable, most of all where that element is among its competing phases.", "r²SCAN can give a metal moments that are too large, or that the real one lacks, and can choose the wrong order."], "structure": {"cell": {"a": 3.114, "c": 8.843}, "sites": [["Mo", "2a", 0, 0, 0], ["Cr", "2a", 0, 0, 0.3541], ["Al", "2a", 0, 0, 0.6799]], "relaxed_in": "r²SCAN", "starting_structure": "a calculated one from the Alexandria database"}, "values": {"plasma_frequency_eV": 2.45, "rms_fermi_velocity_1e5_m_per_s": 3.6, "resistivity_times_mean_free_path_1e-16_ohm_m2": 31.7, "lowest_plasma_frequency_eV": 2.02, "highest_plasma_frequency_eV": 2.64, "resistivity_times_mean_free_path_along_best_axis_1e-16_ohm_m2": 30.2, "resistivity_times_mean_free_path_along_worst_axis_1e-16_ohm_m2": 35.2}, "ground_state": {"method": "r²SCAN", "program": "dft", "energy_above_hull_meV_per_atom": 135, "magnetic_order": "antiferromagnetic"}, "notes_on_the_results": {"notes": ["The plasma frequency is 2.64 eV in the ab plane and 2.02 along c, with a root mean square of 2.45. On their own k-mesh, these sums have 0.25 states per eV and atom at the Fermi level.", "The resistivity times λ is 30.2 × 10⁻¹⁶ Ω m² in the ab plane and 35.2 along c, with a harmonic mean of 31.7."]}, "run_times": {"this_property": ["r²SCAN single point with band energies (6 atoms, 968 k-points, bands at 98 k-points, spin-polarised): 22 s on 4 vCPUs (Intel Xeon).", "r²SCAN single point with band energies, 2 runs (6 atoms, 968 k-points, spin-polarised): 9 s (bands at 320 k-points) and 11 s (bands at 216 k-points) on 16 vCPUs (AMD EPYC).", "BoltzTraP2, band interpolation and Boltzmann transport, 2 runs (6 atoms, 12 bands): 5 s (98 irreducible k-points) and 5 s (216 irreducible k-points) on 4 vCPUs (AMD EPYC).", "Together these used 7.5 vCPU-minutes."]}}